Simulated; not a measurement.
{"formula": "Sc4Ir2Al", "space_group": "R-3m", "property": "optical response and colour of a metal", "method": {"name": "r²SCAN", "program": "dft", "known_error": "In our tests on 21 metals, its reflectance near 633 nm missed the measured one by 4 percentage points in the median, but by 19 to 28 in copper, TiN and AuAl₂, and in an earlier test by 38 in VN."}, "notes": ["The spectrum is that of independent particles, without local fields or spin–orbit coupling. The free electrons' damping isn't calculated, but taken as 0.1 eV. The transitions between bands are smeared by 0.1 eV, and their lifetimes, which would smooth peaks and dips, are left out.", "A reflectance is a flat surface's at normal incidence, and the colour is that of its mirror reflection in daylight. They and ε are means over polarisations. The film is free-standing and has that mean ε, and the sunlight is AM1.5G. The sphere is far smaller than the wavelength, and a value for a range is a mean over photon energy. The dip is the lowest clear local minimum from 390 to 750 nm, and its place is only rough.", "The lowest plasmon is taken as the first energy at which ε₁ rises through zero with an ε₂ under 2, or under 5 if that zero is sharp. The strongest peak of energy loss can lie far higher. Over 8 eV ε₁ often grazes zero, so the plasmon can be many eV wide, and another zero could have counted. Its energy hasn't been tested against measurement."], "structure": {"cell": {"a": 4.611, "c": 21.923}, "sites": [["Sc", "6c", 0, 0, 0.1313], ["Sc", "6c", 0, 0, 0.384], ["Ir", "6c", 0, 0, 0.2547], ["Al", "3a", 0, 0, 0]], "relaxed_in": "r²SCAN", "starting_structure": "a calculated one from the Alexandria database"}, "values": {"unscreened_plasma_energy_of_free_electrons_eV": 3.07, "polarisation_of_plasmon_and_onset": "none, as they are those of the mean ε", "lowest_plasmon_eV": 13.54, "interband_onset_eV": null, "reflectance_percent": {"450 nm": 38, "550 nm": 44, "633 nm": 42, "650 nm": 43}, "permittivity_at_633_nm": {"ε1": 4.8, "ε2": 13}, "dip_in_reflectance": {"wavelength_nm": 460, "reflectance_percent": 38}, "interband_ε2": {"0.5 eV": 42, "0.75 eV": 33, "1 eV": 25, "1.25 eV": 23, "1.5 eV": 16, "2 eV": 13, "3 eV": 13, "5 eV": 9.9}, "colour_CIELAB": {"L*": 71, "a*": -1, "b*": 4, "C*": 4}, "sunlight_absorbed_by_an_opaque_piece_percent": 51, "daylight_through_a_10_nm_film_percent": 32, "width_of_hyperbolic_range_eV": 0.0, "absorption_of_a_small_sphere_in_water_um2_per_um3": {"400 to 700 nm": 14, "700 to 1350 nm": 7.0}, "mean_interband_ε2_from_800_to_2500_nm": 27}, "ground_state": {"method": "r²SCAN", "program": "dft", "energy_above_hull_meV_per_atom": 48, "magnetic_order": "none"}, "notes_on_the_results": {"notes": ["The free electrons' plasma energy is 3.07 eV (3.0 across c and 3.1 along c). The mean ε₁ first rises through zero at 0.93 eV, but with an ε₂ of 28 that is too damped to count as a plasmon. The lowest zero that is sharp, or has little loss, is the plasmon at 13.54 eV.", "Up to 8 eV, the mean ε₂ of the transitions between bands has a local peak of 14 at 3.4 eV. It is already over 1 at 0.3 eV, the lowest energy that is looked at, so no onset is given. A clear window, in which it stays under 1 just above the plasmon, is looked for only where the plasmon lies under 5 eV.", "At 633 nm, depending on the polarisation, it reflects 43% across c and 41% along c, a contrast of 2 points.", "The absorption of a small sphere of it in water has no strong, clear peak between 0.5 and 5 eV, but rises to 51 μm² per μm³ by 5 eV. The sphere's plasmon needs ε₁ near −3.5 and a small ε₂.", "From 0.84 eV to 1.44 eV, ε₁ is negative for one polarisation and positive for another, and that is the widest of several such stretches. But to count as hyperbolic it has to be larger in size than ε₂ in both, and no such range is 0.05 eV wide. Within that stretch it comes nearest at 1.15 eV, where ε is 5.9 + 24i across c and −6.2 + 25i along c."]}, "run_times": {"this_property": ["r²SCAN single point with independent-particle optics (7 atoms, 500 k-points, 112 bands, k·p interpolation between the k-points): 46 s on 4 vCPUs (AMD EPYC)."]}}